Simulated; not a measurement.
{"formula": "Sm2USe5", "space_group": "Pnma", "property": "altermagnetism and spin splitting", "method": {"name": "r²SCAN+rVV10", "program": "our DFT code", "known_error": "Its classing of a given order agreed with a second analysis for all 137 antiferromagnets in our tests, and r²SCAN overstated the largest splitting by 40% in the one metal that we set against photoemission (Yang et al., arXiv:2405.12575)."}, "notes": ["These values belong to the calculated collinear order, which may well not be the real one, and another order would have others.", "The class leaves out the moments of the 4f electrons that are held in the core, and so holds only while those have no order of their own.", "The remaining notes are on the crystal's structure and ground state.", "Sm is calculated as trivalent, with its 4f electrons held in the core, so their moment and levels are left out. Its PAW file is pslibrary's, regenerated with an added f projector that was set by agreement with VASP.", "Sm's empty 4f level may really lie below the conduction band, and narrow the gap.", "A partly filled 5f shell has several states in r²SCAN, and a calculation can end in one that is up to 0.1 eV per atom above the lowest, with another gap and another ranking of the magnetic orders.", "The moments on uranium are the spins alone, without the orbital moment, which opposes the spin and is usually as large or larger. The real moments on uranium, and their order, may be quite different, or they may vanish.", "r²SCAN puts the filled 5f levels of uranium too high and the empty ones too low, so the real gap may be much wider than r²SCAN's.", "r²SCAN+rVV10 can choose the wrong magnetic order, or give one to a crystal that really has none."], "caution": "Some of these results are doubtful; see the notes after them.", "structure": {"cell": {"a": 12.286, "b": 8.355, "c": 7.798}, "sites": [["Sm", "8d", 0.1788, 0.0019, 0.0188], ["U", "4c", 0.4893, 0.25, 0.0783], ["Se", "4c", 0.2165, 0.25, 0.2991], ["Se", "4c", 0.3166, 0.25, 0.8258], ["Se", "4c", 0.5, 0.25, 0.4613], ["Se", "8d", 0.0981, 0.0455, 0.6631]], "relaxed_in": "r²SCAN+rVV10", "starting_structure": "a calculated one from the Materials Project"}, "values": {"is_altermagnet_without_4f_moments": true, "largest_spin_moment_within_a_sphere_without_4f_moments_μB": 1.94, "wave_type": "d", "mean_splitting_in_the_top_1_eV_of_filled_states_eV": 0.009, "mean_splitting_in_the_bottom_1_eV_of_empty_states_eV": 0.007, "largest_splitting_in_those_filled_states_eV": 0.154, "is_clearly_below_other_sorts_of_order": false, "best_other_order_less_best_altermagnet_meV_per_magnetic_atom": 0.3}, "ground_state": {"method": "r²SCAN+rVV10", "program": "our DFT code", "energy_above_hull_meV_per_atom": 0, "magnetic_order_without_4f_moments": "antiferromagnetic", "kind_of_order_is_decided_in_this_method": false}, "notes_on_the_results": {"notes": ["In the calculated order, spins are parallel out to 4.36 Å, and opposed in all of the U–U pairs at 6.70 Å and in none at 7.80 Å. The real crystal's pattern can be another.", "It is an altermagnet, of d-wave type. No translation or inversion takes one spin's atoms to the other's, but a twofold screw rotation does. So the two spins' bands are split, with a sign that changes across two surfaces through Γ. Of the orders that were searched, the best that isn't an altermagnet lies within 1 meV per U of it, which is too close to rank. That compares the best order of each sort on the structure and k-points of the search's rougher runs, and so leaves out what each gains by relaxing. An order that alternates from cell to cell is no altermagnet. For each of the 7 distinct ways to double the cell, the one that is most like this order was also run, with no atom moved from this order's own relaxed structure. The lowest of those, which alternates across the (101) planes, lies within 1 meV per U of it, which is too close to rank. The energy that is given for the best other order counts the lowest of the doubled cells too.", "The splittings leave out spin–orbit coupling, and are between each band and the same band of the other spin at its k-point. A mean splitting is over a mesh of 251 k-points that is skewed to keep off the planes where symmetry allows no splitting. The largest splitting found in the top 1 eV of the filled states is 0.15 eV, between −0.92 and −0.76 eV from the valence top, at a point near k = (0.17, 0.04, 0.11). Bands are paired in order of energy, which understates a splitting where they cross. Here k is in the reciprocal axes of the conventional cell.", "The remaining notes are on the crystal's structure and ground state.", "The magnetic order is undecided, since the lowest states are too close to rank with confidence.", "The gap depends on the order: in r²SCAN+rVV10 and on the same k-points, another state, with a net moment of 2.0 μB per formula unit, has a gap that is 0.09 eV narrower.", "A further run in VASP shows that spin–orbit coupling may open, close or invert a gap in the ground state."]}, "run_times": {"this_property": ["Our DFT code, r²SCAN+rVV10 single point with band energies (32 atoms, 75 k-points, bands at 125 k-points, spin-polarised): 2.9 min on 16 vCPUs (AMD EPYC).", "Our DFT code, r²SCAN+rVV10 single point, 8 runs (spin-polarised): from 65 s (32 atoms, 32 k-points) to 3.5 min (64 atoms, 16 k-points) on 16 vCPUs (AMD EPYC), summing to 22 min.", "Together these used 6.5 vCPU-hours."]}}